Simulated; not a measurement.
{"formula": "Ca2VO4Cl", "space_group": "Pbcm", "property": "point defect", "of": {"defect": "V on Ca's site", "site": ["Ca", "4d", 0.3603, 0.528, 0.25]}, "method": {"name": "HSE06 supercell at one k-point, with the atoms held where r²SCAN left them after a search in PBEsol, and corrected for its size", "program": "VASP 6.6.1, with our DFT code for the band gap and the permittivities, and pydefect 0.10.1 for the correction"}, "notes": ["VASP then ran HSE06 on five of the defect's structures and on the perfect cell, with the atoms held. Those are the states that were stable in r²SCAN or might become so, with any other spin that lay lowest in PBEsol but that neither of the two could hold, and the hybrid hasn't tested any other charge. The valence-band top is the perfect cell's highest level, moved by r²SCAN's step from its k-point to the true top, and the gap of 4.9 eV is HSE06's by our DFT code.", "Where V has a partly filled d or f shell, its levels are less sure, since its structures and spins come from semilocal functionals, and a hybrid too can misplace such a shell.", "Only the nearest neighbours are listed, so longer bonds may be left out.", "The remaining notes are on the crystal's structure and ground state.", "In our tests on thirteen oxides of pentavalent V, the gap in r²SCAN was from 13% narrower than the measured one to 30% wider, and more often wider."], "caution": "Some of these results are doubtful; see the notes after them.", "values": {"host_band_gap_eV": 4.93, "stable_charges": [2, 1, 0, -1], "transition_levels": [{"charges": "+2/+1", "above_valence_band_eV": 1.02, "below_conduction_band_eV": 3.91}, {"charges": "+1/0", "above_valence_band_eV": 2.87, "below_conduction_band_eV": 2.06}, {"charges": "0/-1", "above_valence_band_eV": 3.97, "below_conduction_band_eV": 0.96}]}, "structure": {"cell": {"a": 6.291, "b": 7.13, "c": 11.036}, "sites": [["Ca", "4c", 0.1207, 0.25, 0], ["Ca", "4d", 0.3603, 0.528, 0.25], ["V", "4c", 0.6258, 0.25, 0], ["O", "8e", 0.2107, 0.5651, 0.0286], ["O", "8e", 0.464, 0.231, 0.624], ["Cl", "4d", 0.0146, 0.808, 0.25]], "relaxed_in": "r²SCAN", "starting_structure": "a measured one from the Crystallography Open Database"}, "ground_state": {"method": "r²SCAN", "program": "our DFT code", "energy_above_hull_meV_per_atom": 0, "magnetic_order": "none"}, "notes_on_the_results": {"notes": ["Charges from +3 to −1 were calculated, in a supercell of 64 atoms whose images lie 9.5 Å apart. There, at one mean-value k-point, away from Γ, VASP relaxed 30 defect structures with PBEsol, and then, with r²SCAN, the best at each charge that the defect held. A relaxation stops, often at its first step in the second functional, once it is predicted to gain under 4 meV more in the first or 8 meV in the second, and that gain is counted. One that runs out of steps may have up to 50 meV left. The size correction (after Kumagai and Oba) uses a static permittivity of 8.7 to 11.1 by axis. Of two sites it is on the one that is lowest at a charge of +3, by 0.08 eV in PBEsol. Its other charges were started only there, and on another site its levels may differ.", "As the Fermi level rises through the gap, the defect's charge goes from +2 to +1, then 0, then −1. (+2/+1) lies 1.02 eV above the valence-band top and 3.91 eV below the conduction-band bottom. (+1/0) lies 2.87 eV above the valence-band top and 2.06 eV below the conduction-band bottom. (0/−1) lies 3.97 eV above the valence-band top and 0.96 eV below the conduction-band bottom.", "Counting from the valence-band top, the study from r²SCAN's energies, in the same gap, has (+3/+2) at 0.34 eV; (+2/+1) at 1.38 eV; (+1/0) at 2.86 eV; (0/−1) at 4.25 eV.", "At a charge of +2, with one unpaired electron and 89% of the atoms' spin on one V, it has 4 O at 1.85 to 2.00 Å and 2 Cl at 2.36 to 2.55 Å, where Ca had 6 O at 2.40 to 2.63 Å and 2 Cl at 2.83 to 2.95 Å (of which 2 O are now 3.50 Å away and 1 Cl is now 4.02 Å away), and lies 0.8 Å off the site, and one Cl atom has moved 1.3 Å towards the defect's site. At a charge of +1, with two unpaired electrons and 94% of the atoms' spin on one V, it has 4 O at 1.99 Å and 1 Cl at 2.49 Å, where Ca had 6 O at 2.40 to 2.63 Å and 2 Cl at 2.83 to 2.95 Å (of which 2 O are now 3.37 Å away and 1 Cl is now 3.69 Å away), and lies 0.7 Å off the site, and one Cl atom has moved 0.9 Å towards the defect's site. At a charge of 0, with three unpaired electrons and 91% of the atoms' spin on one V, it has 4 O at 2.06 to 2.14 Å and 1 Cl at 2.62 Å, where Ca had 6 O at 2.40 to 2.63 Å and 2 Cl at 2.83 to 2.95 Å (of which 2 O are now 3.28 Å away and 1 Cl is now 3.55 Å away), and lies 0.6 Å off the site. At a charge of −1, with four unpaired electrons and 71% of the atoms' spin on one V, it has 3 O at 1.99 to 2.16 Å and 1 Cl at 2.43 Å, where Ca had 6 O at 2.40 to 2.63 Å and 2 Cl at 2.83 to 2.95 Å (of which 3 O are now 2.88 to 3.21 Å away and 1 Cl is now 3.20 Å away), and lies 0.7 Å off the site.", "At a charge of +3, HSE06 leaves a force of 0.9 eV/Å, net of any in the perfect cell, on an atom of a localised state that misses being stable by 0.21 eV, so that state might gain up to some tenths of an eV by relaxing.", "In the study in r²SCAN, the last electron at a charge of −1 is bound hardly more deeply, if at all, than one that traps itself in the perfect crystal, which gains 1.01 eV with its self-interaction avoided. So it may belong or pass to the host, and that charge may not be stable. In such a compound of V, HSE06's gap may be too wide as well as too narrow, and the levels' depths err with it."], "on_the_method": {"known_error": "This sort of defect wasn't checked systematically, but donors' levels deeper than 0.1 eV were 0.3 eV from measured ones on average, and anion vacancies' 0.5 eV."}}, "run_times": {"this_property": ["Our DFT code, r²SCAN single point (32 atoms, 24 k-points): 44 s on 4 vCPUs (Intel Xeon).", "Our DFT code, HSE06 single point with band energies (32 atoms, 12 k-points, bands at 1 k-point): 3.4 min on 16 vCPUs (Intel Xeon).", "Our DFT code, r²SCAN single point with band energies (32 atoms, 54 k-points, bands at 4 k-points): 11 s on 16 vCPUs (Intel Xeon).", "Our DFT code, r²SCAN DFPT Γ-point phonons, permittivity and Born charges with their ground state (32 atoms, 24 k-points, further k-points of its own for the field's response): 2.1 min on 16 vCPUs (Intel Xeon).", "pydefect, finite-size charge corrections, 33 runs: 1 to 3 s each on 4 vCPUs (AMD EPYC), summing to 71 s.", "Its runs, timed or not, include those on the perfect crystal, and the semilocal search for the defect's structures."]}}